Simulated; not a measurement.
{"series": "β-hydride elimination, as the reaction changes (crystal: AlAs; face: (110); cover of the other sites: none; site: two bonded surface atoms; other atom's group: nothing)", "what_changes": "the reaction", "about": "These values are gathered from the members' own records, and the series may have further members that aren't given here. A pair of members is compared in the methods that have both. The methods disagree on it if two put it in opposite orders, each by more than any stated margin, and it's otherwise too close to tell if one is within that margin. Signs are counted likewise. A percentage is null where the mean size is within the margin. Agreement between methods doesn't show that they're right.", "quantities": [{"quantity": "the largest rise on the whole way from the reactants to the products, any desorption included, in eV", "methods_and_checks": ["Plane-wave PAW DFT on slabs in the DFT code, with no zero-point terms. A learned potential proposed the structures, r²SCAN+rVV10 converged them, and any other method is a single point on those. Too few measurements were found to check this sort of step. Against 2 barriers to ethylene's leaving from ethyl groups on Si(001), with and without Ge, with zero-point terms added and the lowest of our mechanisms for each, r²SCAN+rVV10 was off by 0.06 eV on average (3% of their mean size), and too high in 1. On the same structures the error was 0.17 eV (9%) in HSE06-D3(BJ), 0.16 eV (8%) in rev-vdW-DF2, 0.59 eV (31%) in RPBE. Both references rest on desorption peaks with an assumed prefactor, and are uncertain by about 15%. RPBE has no dispersion term, so can put a state that dispersion binds, as it does a large adsorbed molecule, far too high. The methods' agreement is therefore also counted without it."], "members": [{"member": "C(CH₃)₃* → H* + CH₂C(CH₃)₂(g), at two bonded surface atoms (Al–C(CH₃)₃ and bare As)", "note": "Its own record lists a doubt. One of its bonds parts where no saddle was located, so its value may be too low.", "r²SCAN+rVV10": 1.27, "HSE06-D3(BJ)": 1.44, "rev-vdW-DF2": 1.09, "RPBE": 0.87}, {"member": "C₂H₅* → H* + C₂H₄(g), at two bonded surface atoms (Al–C₂H₅ and bare As)", "r²SCAN+rVV10": 1.78, "HSE06-D3(BJ)": 1.87, "rev-vdW-DF2": 1.65, "RPBE": 1.49}], "agreement": {"margin": 0.03, "all methods but RPBE": {"on_each_member's_sign": {"agree": 2, "disagree": 0}, "on_each_pair's_order": {"agree": 1, "disagree": 0}}, "all methods": {"on_each_member's_sign": {"agree": 2, "disagree": 0}, "on_each_pair's_order": {"agree": 1, "disagree": 0}}, "HSE06-D3(BJ) against r²SCAN+rVV10": {"on_each_member's_sign": {"agree": 2, "disagree": 0}, "on_each_pair's_order": {"agree": 1, "disagree": 0}, "mean_difference": 0.13, "mean_absolute_difference_as_percent_of_the_mean_size": 8.5, "mean_absolute_difference_in_changes_between_members_as_percent_of_their_mean_size": 15.7}, "rev-vdW-DF2 against r²SCAN+rVV10": {"on_each_member's_sign": {"agree": 2, "disagree": 0}, "on_each_pair's_order": {"agree": 1, "disagree": 0}, "mean_difference": -0.155, "mean_absolute_difference_as_percent_of_the_mean_size": 10.2, "mean_absolute_difference_in_changes_between_members_as_percent_of_their_mean_size": 9.8}, "RPBE against r²SCAN+rVV10": {"on_each_member's_sign": {"agree": 2, "disagree": 0}, "on_each_pair's_order": {"agree": 1, "disagree": 0}, "mean_difference": -0.345, "mean_absolute_difference_as_percent_of_the_mean_size": 22.6, "mean_absolute_difference_in_changes_between_members_as_percent_of_their_mean_size": 21.6}}}, {"quantity": "the reaction energy, in eV", "methods_and_checks": ["Plane-wave PAW DFT on slabs in the DFT code, with no zero-point terms. A learned potential proposed the structures, r²SCAN+rVV10 converged them, and any other method is a single point on those. Too few measurements were found to check this sort of step. Against 2 barriers to ethylene's leaving from ethyl groups on Si(001), with and without Ge, with zero-point terms added and the lowest of our mechanisms for each, r²SCAN+rVV10 was off by 0.06 eV on average (3% of their mean size), and too high in 1. On the same structures the error was 0.17 eV (9%) in HSE06-D3(BJ), 0.16 eV (8%) in rev-vdW-DF2, 0.59 eV (31%) in RPBE. Both references rest on desorption peaks with an assumed prefactor, and are uncertain by about 15%. RPBE has no dispersion term, so can put a state that dispersion binds, as it does a large adsorbed molecule, far too high. The methods' agreement is therefore also counted without it."], "members": [{"member": "C(CH₃)₃* → H* + CH₂C(CH₃)₂(g), at two bonded surface atoms (Al–C(CH₃)₃ and bare As)", "note": "Its own record lists a doubt.", "r²SCAN+rVV10": 1.15, "HSE06-D3(BJ)": 1.3, "rev-vdW-DF2": 1.05, "RPBE": 0.32}, {"member": "C₂H₅* → H* + C₂H₄(g), at two bonded surface atoms (Al–C₂H₅ and bare As)", "r²SCAN+rVV10": 1.61, "HSE06-D3(BJ)": 1.72, "rev-vdW-DF2": 1.47, "RPBE": 1.12}], "agreement": {"margin": 0.03, "all methods but RPBE": {"on_each_member's_sign": {"agree": 2, "disagree": 0}, "on_each_pair's_order": {"agree": 1, "disagree": 0}}, "all methods": {"on_each_member's_sign": {"agree": 2, "disagree": 0}, "on_each_pair's_order": {"agree": 1, "disagree": 0}}, "HSE06-D3(BJ) against r²SCAN+rVV10": {"on_each_member's_sign": {"agree": 2, "disagree": 0}, "on_each_pair's_order": {"agree": 1, "disagree": 0}, "mean_difference": 0.13, "mean_absolute_difference_as_percent_of_the_mean_size": 9.4, "mean_absolute_difference_in_changes_between_members_as_percent_of_their_mean_size": 8.7}, "rev-vdW-DF2 against r²SCAN+rVV10": {"on_each_member's_sign": {"agree": 2, "disagree": 0}, "on_each_pair's_order": {"agree": 1, "disagree": 0}, "mean_difference": -0.12, "mean_absolute_difference_as_percent_of_the_mean_size": 8.7, "mean_absolute_difference_in_changes_between_members_as_percent_of_their_mean_size": 8.7}, "RPBE against r²SCAN+rVV10": {"on_each_member's_sign": {"agree": 2, "disagree": 0}, "on_each_pair's_order": {"agree": 1, "disagree": 0}, "mean_difference": -0.66, "mean_absolute_difference_as_percent_of_the_mean_size": 47.8, "mean_absolute_difference_in_changes_between_members_as_percent_of_their_mean_size": 73.9}}}]}